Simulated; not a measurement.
{"formula": "NbNiTe5", "space_group": "Cmcm", "property": "Seebeck coefficient against doping and temperature", "of": {"carriers": "electrons"}, "method": {"name": "Boltzmann equation at a constant relaxation time, on HSE06's bands with spin–orbit coupling, as our own script fitted them to its levels and r²SCAN's", "program": "The DFT code and BoltzTraP2 26.3.1", "known_error": "In our tests on five undoped semimetals at 300 K, it had the wrong sign in two, and missed the measured coefficients by 8 to 79 μV/K, while it gave another, Fe₂VAl, a false gap of about 1 eV. In later tests with the DFT code on ScAs and WSi₂, whose bands overlap by over 1 eV, it had the right signs, and missed their small coefficients by up to 7 μV/K. Our only test on a doped crystal whose bands overlap by over 0.1 eV in r²SCAN was Cu₃SbSe₄, which is really a semiconductor, and there it missed measured coefficients by up to 370 μV/K. Our checks add no k-points between the lines that a note describes, so a value can occasionally be off by several times what they show, above all where many bands cross near an edge, as in a supercell."}, "notes": ["Each mass is that of one parabolic band with as many electrons and the same conductivity or Seebeck coefficient. Those are of the electrons alone, and count the undoped crystal's own among them.", "The values without an axis are for grains of all orientations side by side.", "While one sign of carrier conducts, the coefficient depends on how the relaxation time changes with energy, and not on its length. The second set of values has scattering in proportion to the density of states, which in doped crystals missed measurements by more, nearly always falling short, and sometimes had the wrong sign. Among undoped semimetals it had the measured sign in CoSi, NbP, NbAs, TaAs and ScAs, but on r²SCAN's bands not in Fe₂VAl.", "Doping only moves the Fermi level in the static crystal's bands, which is crude at 10²¹ per cm³. Phonon drag and polarons are left out, and whether the crystal can be so doped or so heated isn't calculated."], "caution": "Some of these results are doubtful; see the notes after them.", "values": {"net_doping_per_cm3": [1e+18, 1e+19, 1e+20, 1e+21], "seebeck_coefficient_microvolt_per_K": {"300 K": [0, 0, 0, 2], "600 K": [0, 0, 0, 0], "900 K": [-2, -2, -2, -2]}, "seebeck_coefficient_with_scattering_by_density_of_states_microvolt_per_K": {"300 K": [0, 0, 1, 29], "600 K": [5, 5, 7, 23], "900 K": [4, 4, 6, 19]}, "seebeck_coefficient_by_axis_microvolt_per_K": {"a": {"300 K": [3, 3, 3, 5], "600 K": [5, 5, 5, 9], "900 K": [7, 7, 8, 14]}, "b": {"300 K": [18, 18, 17, 0], "600 K": [26, 26, 25, 7], "900 K": [31, 31, 30, 15]}, "c": {"300 K": [-10, -10, -9, -5], "600 K": [-19, -19, -19, -21], "900 K": [-30, -30, -31, -36]}}, "conductivity_over_relaxation_time_1e18_per_ohm_m_s": {"300 K": [170, 170, 170, 160], "600 K": [160, 160, 160, 160], "900 K": [160, 160, 160, 160]}, "conductivity_over_relaxation_time_by_axis_1e18_per_ohm_m_s": {"a": {"300 K": [330, 330, 330, 310], "600 K": [330, 330, 330, 310], "900 K": [330, 330, 330, 310]}, "b": {"300 K": [27, 27, 26, 23], "600 K": [28, 28, 27, 24], "900 K": [29, 29, 29, 26]}, "c": {"300 K": [140, 140, 140, 150], "600 K": [130, 130, 140, 150], "900 K": [140, 140, 140, 160]}}, "undoped_seebeck_coefficient_microvolt_per_K": {"300 K": 0, "600 K": 0, "900 K": -2}, "undoped_seebeck_coefficient_with_scattering_by_density_of_states_microvolt_per_K": {"300 K": 0, "600 K": 5, "900 K": 4}, "undoped_seebeck_coefficient_by_axis_microvolt_per_K": {"a": {"300 K": 3, "600 K": 5, "900 K": 7}, "b": {"300 K": 18, "600 K": 26, "900 K": 31}, "c": {"300 K": -10, "600 K": -19, "900 K": -30}}, "undoped_conductivity_over_relaxation_time_1e18_per_ohm_m_s": {"300 K": 170, "600 K": 160, "900 K": 160}, "undoped_conductivity_over_relaxation_time_by_axis_1e18_per_ohm_m_s": {"a": {"300 K": 330, "600 K": 330, "900 K": 330}, "b": {"300 K": 27, "600 K": 28, "900 K": 29}, "c": {"300 K": 140, "600 K": 130, "900 K": 140}}, "undoped_carriers_of_each_sign_per_cm3": {"300 K": 2.8e+21, "600 K": 2.9e+21, "900 K": 2.9e+21}, "fermi_level_above_the_conduction_band_bottom_eV": {"300 K": [1.33, 1.33, 1.34, 1.44], "600 K": [1.33, 1.33, 1.34, 1.43], "900 K": [1.32, 1.32, 1.33, 1.43]}, "conductivity_mass_in_electron_masses": {"300 K": [1.6, 1.6, 1.6, 1.7], "600 K": [1.6, 1.6, 1.6, 1.6], "900 K": [1.6, 1.6, 1.6, 1.6]}, "seebeck_mass_in_electron_masses": {"300 K": [null, null, null, null], "600 K": [0.47, 0.48, 0.52, 1.1], "900 K": [0.61, 0.61, 0.65, 1.1]}, "highest_power_factor_over_relaxation_time_1e10_W_per_m_K2_s": {"600 K": null, "900 K": null}, "doping_at_that_power_factor_per_cm3": {"600 K": null, "900 K": null}, "seebeck_coefficient_at_that_power_factor_microvolt_per_K": {"600 K": null, "900 K": null}, "overlap_of_these_bands_eV": 2.35}, "structure": {"cell": {"a": 3.683, "b": 13.386, "c": 15.109}, "sites": [["Ni", "4a", 0, 0, 0], ["Nb", "4c", 0, 0.4891, 0.25], ["Te", "4c", 0, 0.8293, 0.25], ["Te", "8f", 0, 0.1006, 0.1441], ["Te", "8f", 0, 0.3957, 0.0743]], "relaxed_in": "r²SCAN+rVV10", "starting_structure": "a calculated one from the Materials Project"}, "ground_state": {"method": "r²SCAN+rVV10", "program": "dft", "energy_above_hull_meV_per_atom": 0, "magnetic_order": "none"}, "notes_on_the_results": {"notes": ["The bands are r²SCAN's, corrected by a fit to HSE06's own levels at 48 k-points. Near the edges the fit misses a point that is left out of it by about 5 meV, on average.", "The bands have an overlap of 2.35 eV, against an overlap of 2.01 eV in r²SCAN with spin–orbit coupling. A narrow gap or an overlap can change much with the method, and these results with it. HSE06 was made self-consistent on a thin k-mesh, which can widen a narrow gap by about 0.05 eV.", "The sums count the calculated bands' states within 1.2 eV of the band edges, with BoltzTraP2's limit on the Fermi function's argument (fd._FD_XMAX) set to 60. For the second set, our script finds the mean squared velocity at each energy in bins of 0.005 meV, on up to eight randomly shifted k-meshes.", "BoltzTraP2 interpolated the bands from 2,595 k-points that symmetry leaves distinct, and misses further points in and around the overlap by about 2 meV. The crystal's lattice planes lie up to 15.1 Å apart, so each k-point near a band edge was put on a line of 12 across the zone, at right angles to those planes. As a check, the sums were repeated with lines of half as many, and with a Fourier series that is smoother from one line to the next, and on a coarser mesh of the interpolated bands, each time with other random shifts. That changes the given tables of Seebeck coefficients and conductivities by 3% or less, with a coefficient's size taken as at least 86 μV/K and at most 500. Any that it changes by over 5%, or doesn't give, is null, as is an axis's coefficient wherever its conductivity is. So is any mass or power factor that rests on one, or itself changes by over 10%, or whose best doping isn't settled.", "If the real crystal has a gap, even HSE06 may leave it too narrow or closed, since the structure was relaxed without one, which can move the bonds that set it.", "The undoped crystal's own electrons and holes change the coefficient by 10 μV/K or more up to 10²⁰ per cm³ at 300 K, up to 10²¹ at 600 K and up to 10²¹ at 900 K, and the second set's often at heavier doping and lower temperature too. Those values hang on the overlap, and on giving electrons and holes the same relaxation time.", "The undoped values hang on the overlap, and the coefficient above all on the assumption that electrons and holes have the same relaxation time. At 900 K the two sets disagree even in its sign, so the bands alone don't settle it.", "The highest power factor is sought among the dopings of 10¹⁷ to 10²¹ per cm³ that give the coefficient the carriers' own sign, and leave the Fermi level within 0.5 eV of the overlap. At 300 K there is no such doping."]}, "run_times": {"this_property": ["r²SCAN single point (14 atoms, 24 k-points): 11 s on 4 vCPUs (AMD EPYC).", "r²SCAN single point (14 atoms, 324 k-points): 17 s on 16 vCPUs (AMD EPYC).", "r²SCAN single point with band energies (14 atoms, 225 k-points, bands at 124 k-points): 26 s on 16 vCPUs (AMD EPYC).", "r²SCAN+SOC single point with band energies, 18 runs (14 atoms, 160 k-points): from 51 s (bands at 6 k-points) to 1.9 min (bands at 66 k-points) on 16 vCPUs, summing to 25 min.", "Gaussian-process model of a hybrid's correction to the bands, 4 runs: 1 to 2 s each on 4 vCPUs (AMD EPYC), summing to 7 s.", "HSE06+SOC single point with band energies, 7 runs (14 atoms, 12 k-points, bands at 6 k-points, light settings): 84 s to 1.8 min each on 32 vCPUs (AMD EPYC), summing to 11 min.", "r²SCAN+SOC single point with band energies, 27 runs (14 atoms, 160 k-points): from 94 s (bands at 68 k-points) to 8.9 min (bands at 67 k-points) on 16 vCPUs (Intel Xeon), summing to 2.2 h.", "BoltzTraP2, band interpolation and Boltzmann transport, 2 runs (14 atoms, 31 bands, 2,595 irreducible k-points): 3.5 to 5.6 min each on 16 vCPUs (AMD EPYC).", "BoltzTraP2, band interpolation and Boltzmann transport, 2 runs (14 atoms, 31 bands): 2.0 min (2,595 irreducible k-points) and 2.5 min (2,127 irreducible k-points) on 4 vCPUs.", "Together these used 51 vCPU-hours."]}}